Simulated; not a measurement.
{"formula": "Tl3VF6", "space_group": "R-3m", "property": "magnetic ground state among collinear orders", "method": {"name": "r²SCAN+U (U = 1 eV on V)", "program": "dft", "known_error": "On oxides and halides with a U in our tests, it told rightly whether a magnet has a net moment or is an antiferromagnet in 158 of 184, missed measured ordered moments by 0.3 μB on average, and gave an order to 10 of 11 that really have none. Its competing phases and elements may have used one too. Put on one zero, their energies agreed within 0.13 meV per atom in nine of ten, but about one magnetic run in fifty ended in another state."}, "notes": ["The moments are spins alone, and a site's is that within a sphere whose radius is about 0.4 of its atom's shortest bond.", "The values with spin–orbit coupling rest on a further run, with no atom moved and the spins started along c. All the others leave it out.", "In our tests on five chlorides and bromides, the gap in r²SCAN with a U was up to 1.5 eV too narrow. We have tested no fluoride, whose gap may be several eV too narrow.", "With a U, an order of the d orbitals can distort a crystal far more than it really does."], "caution": "Some of these results are doubtful; see the notes after them.", "values": {"magnetic_order": "ferromagnetic", "kind_of_order_is_decided_in_this_method": false, "net_moment_μB_per_formula_unit": 2.0, "magnetisation_T": 0.12, "site_moments_μB": {"V": 1.54}, "with_spin_orbit": {"sizes_of_spin_moments_μB": {"V": 1.54}, "net_spin_moment_μB_per_formula_unit": 2.0}, "without_it_on_the_same_k_points": {"sizes_of_spin_moments_μB": {"V": 1.54}, "net_spin_moment_μB_per_formula_unit": 2.0}, "list_of_orders": [{"order": "spins opposed in 2/3 of the V–V pairs at 6.02 Å and 1/3 at 7.07 Å", "energy_meV_per_magnetic_atom": -0.1}, {"order": "spins opposed in 2/3 of the V–V pairs at 6.02 Å and 2/3 at 7.07 Å", "energy_meV_per_magnetic_atom": -0.1}, {"order": "spins opposed in none of the V–V pairs at 6.02 Å and all at 7.07 Å", "energy_meV_per_magnetic_atom": -0.1}, {"order": "parallel spins", "energy_meV_per_magnetic_atom": 0}]}, "structure": {"cell": {"a": 6.021, "c": 18.476}, "sites": [["Tl", "3a", 0, 0, 0], ["Tl", "6c", 0, 0, 0.2198], ["V", "3b", 0, 0, 0.5], ["F", "18h", 0.1562, 0.8438, 0.5578]], "relaxed_in": "r²SCAN+U (U = 1 eV on V)", "starting_structure": "a calculated one from the Materials Cloud three-dimensional crystals database, as copied in the data set Massive Atomic Diversity"}, "ground_state": {"method": "r²SCAN+U", "program": "dft", "energy_above_hull_meV_per_atom": 3}, "notes_on_the_results": {"notes": ["By their coarse meshes of k-points, the list's energies can be several meV off.", "The lowest orders that were compared lie within 1 meV per magnetic atom of each other, so in this method the crystal would order only below about 10 K, if at all, unless other pairs of spins couple more strongly.", "The crystal's relaxation moved far from the starting structure.", "The crystal's relaxation began in space group Fm-3m with 10 atoms in the primitive cell, and didn't keep that symmetry.", "The magnetic order is undecided, since the lowest states are too close to rank with confidence. One of them has opposed spins and no net moment, and the values are for another.", "No state is clearly lower than this one, of those found from eight collinear starts. The list's distances and energies, per V, are from rougher runs with fewer k-points, on the structure relaxed from parallel spins. With the full k-points, and relaxed only where that promised a gain, the best other state lies 0.1 meV per V lower. That is so slight that parallel spins are shown by convention. The list leaves out the state without moments, which lies at +2205.", "The electrons with a U may settle in several states, and this is the lowest that a search found in this cell. The orbitals with a U have less symmetry than the starting structure, and the atoms were free to follow. A run that starts from free atoms' orbitals, with high parallel spins, ends instead in a metal. Before DFT's relaxation, which may have begun from a structure that a learned potential had relaxed, that lies 57 meV per atom above the lowest state that a search of the orbitals finds."]}}